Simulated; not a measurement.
{"formula": "AuGeSiP3", "space_group": "Cm", "property": "band gap", "method": {"name": "HSE06, without phonons or spin–orbit coupling, but for the values that name the coupling", "program": "dft", "known_error": "In our tests HSE06 closed several narrow gaps, of up to 0.3 eV, and an optical one of 0.75 eV. A zero can also be false where the real crystal has a lower symmetry."}, "caution": "The crystal's structure or ground state is in some doubt; see the notes after the results.", "values": {"band_gap_eV": 0.0, "band_gap_with_spin_orbit_eV": 0.0}, "structure": {"cell": {"a": 12.633, "b": 3.796, "c": 5.508, "beta": 115.67}, "sites": [["Au", "2a", 0, 0, 0], ["Ge", "2a", 0.3338, 0, 0.3345], ["Si", "2a", 0.664, 0, 0.6634], ["P", "2a", 0.17, 0, 0.9095], ["P", "2a", 0.5036, 0, 0.2789], ["P", "2a", 0.8255, 0, 0.5839]], "relaxed_in": "r²SCAN", "starting_structure": "a calculated one from the Open Quantum Materials Database"}, "ground_state": {"method": "r²SCAN", "program": "dft", "energy_above_hull_meV_per_atom": 61, "band_gap_eV": 0.0, "band_gap_with_spin_orbit_eV": 0.0, "magnetic_order": "none"}, "notes_on_the_results": {"notes": ["The valence and conduction bands overlap, by at least 0.03 eV.", "When HSE06 is made self-consistent with spin–orbit coupling, any gap is still under 0.05 eV.", "The remaining notes are on the crystal's structure and ground state.", "The ground state's bands, in r²SCAN, touch or overlap only slightly, and that functional can close a real gap."]}, "run_times": {"this_property": ["HSE06 single point with band energies (6 atoms, 135 k-points, bands at 13 k-points): 2.1 min on 16 vCPUs (AMD EPYC).", "HSE06+SOC single point with band energies (6 atoms, 135 k-points, bands at 3 k-points): 7.6 min on 16 vCPUs (AMD EPYC).", "Together these used 2.6 vCPU-hours."]}}